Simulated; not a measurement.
{"formula": "CeY2Pb7", "space_group": "Cmmm", "property": "plasma frequency and Fermi velocity", "method": {"name": "r²SCAN", "program": "The DFT code and BoltzTraP2 26.3.1", "known_error": "In our tests on 28 metals, its plasma frequencies missed the measured ones by 13% in the median and were mostly too high, most of all in the magnets Fe and FeSn, at 1.7 and 2.6 times the measured."}, "notes": ["BoltzTraP2 interpolated the bands from 12492 irreducible k-points. The sums over the Fermi surface are at 300 K, without spin–orbit coupling. The plasma frequency is Drude's, unscreened. All electrons are taken to have one mean free path λ, which isn't calculated. Correlations that make electrons heavier are left out.", "These are the figures of the magnetic order that is given, and can change much with that order.", "Where Ce's 4f states lie at the Fermi level, their correlation can make the real velocity and plasma frequency far lower.", "The remaining notes are on the crystal's structure and ground state.", "r²SCAN leaves the 4f electron of trivalent Ce at the Fermi level, which can make an insulator a metal. A partly filled 4f shell has several states in r²SCAN, and a calculation can end in one that is up to 0.1 eV per atom above the lowest.", "r²SCAN can give a metal moments that are too large, or that the real one lacks, and can choose the wrong order."], "caution": "The crystal's structure or ground state is in some doubt; see the notes after the results.", "values": {"plasma_frequency_eV": 4.02, "rms_fermi_velocity_1e5_m_per_s": 5.91, "resistivity_times_mean_free_path_1e-16_ohm_m2": 19.9, "lowest_plasma_frequency_eV": 3.23, "highest_plasma_frequency_eV": 4.67, "resistivity_times_mean_free_path_along_best_axis_1e-16_ohm_m2": 15.8, "resistivity_times_mean_free_path_along_worst_axis_1e-16_ohm_m2": 28.1, "spin_polarisation_of_current_percent": -8}, "structure": {"cell": {"a": 4.714, "b": 25.991, "c": 4.706}, "sites": [["Ce", "2a", 0, 0, 0], ["Y", "4i", 0, 0.1883, 0], ["Pb", "2c", 0.5, 0, 0.5], ["Pb", "4i", 0, 0.402, 0], ["Pb", "4j", 0, 0.0992, 0.5], ["Pb", "4j", 0, 0.2923, 0.5]], "relaxed_in": "r²SCAN", "starting_structure": "a calculated one from the Open Quantum Materials Database"}, "ground_state": {"method": "r²SCAN", "program": "dft", "energy_above_hull_meV_per_atom": 0, "magnetic_order": "ferromagnetic", "kind_of_order_is_decided_in_this_method": false}, "notes_on_the_results": {"notes": ["The plasma frequency is 4.67 eV along a, 4.04 along c and 3.23 along b, with a root mean square of 4.02.", "The resistivity times λ is 15.8 × 10⁻¹⁶ Ω m² along a, 19.3 along c and 28.1 along b, with a harmonic mean of 19.9.", "The mean plasma frequency is 2.73 eV for the majority spin and 2.95 eV for the minority spin, which add in squares. In these sums the two spins have 0.27 and 0.24 states per eV and atom, with root-mean-square velocities of 5.49 and 6.35 × 10⁵ m/s. With one relaxation time, the current's spin polarisation is 8%, in favour of the minority spin.", "The remaining notes are on the crystal's structure and ground state.", "The magnetic order is undecided, since the lowest states are too close to rank with confidence."]}, "run_times": {"this_property": ["r²SCAN single point with band energies, 31 runs (10 atoms, 480 k-points, spin-polarised): from 35 s (bands at 132 k-points) to 4.1 min (bands at 1,041 k-points) on 16 vCPUs, summing to 60 min.", "BoltzTraP2, band interpolation and Boltzmann transport, 5 runs (10 atoms): from 6 s (12 bands, 60 irreducible k-points) to 42 s (14 bands, 2,313 irreducible k-points) on 4 vCPUs (AMD EPYC), summing to 78 s.", "BoltzTraP2, band interpolation and Boltzmann transport, 2 runs (10 atoms): 2.0 min (15 bands, 6,216 irreducible k-points) and 10 min (14 bands, 12,492 irreducible k-points) on 32 vCPUs (Intel Xeon).", "Together these used 22 vCPU-hours."]}}